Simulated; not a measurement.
{"formula": "TiIrPtAl", "space_group": "I-4m2", "property": "electric field gradients and quadrupole couplings", "method": {"name": "r²SCAN", "program": "dft", "known_error": "These runs use's own PAW data, which differ from the ground state's."}, "notes": ["The gradients are for atoms at rest. Vzz is the tensor's principal value of largest size. A coupling is the size of eQVzz/h, for the isotope's tabulated quadrupole moment Q (Stone, IAEA, INDC(NDS)-0833, 2021).", "Spin–orbit coupling is left out, which can move the gradients at and beside Ir and Pt. In our tests it moved some heavy elements' by next to nothing, and Bi's in Bi₂Se₃ by over half.", "We haven't compared a gradient at Pt with measurement, so the known error doesn't cover it."], "caution": "Some of these results are doubtful; see the notes after them.", "structure": {"cell": {"a": 4.007, "c": 7.249}, "sites": [["Ti", "2a", 0, 0, 0], ["Ir", "2c", 0, 0.5, 0.25], ["Pt", "2d", 0, 0.5, 0.75], ["Al", "2b", 0, 0, 0.5]], "relaxed_in": "r²SCAN", "starting_structure": "a calculated one from the Alexandria database"}, "values": {"sites": {"Ti": {"Vzz_1e21_V_per_m2": -0.74, "asymmetry": 0.0, "isotope": "49Ti", "quadrupole_coupling_size_MHz": 4.42, "highest_NQR_line_MHz": 0.947}, "Ir": {"Vzz_1e21_V_per_m2": -7.67, "asymmetry": 0.0, "Vzz_axis": "along c", "isotope": "191Ir", "quadrupole_coupling_size_MHz": 151, "highest_NQR_line_MHz": 75.7}, "Pt": {"Vzz_1e21_V_per_m2": 2.09, "asymmetry": 0.0}, "Al": {"Vzz_1e21_V_per_m2": 0.63, "asymmetry": 0.0, "isotope": "27Al", "quadrupole_coupling_size_MHz": 2.25, "highest_NQR_line_MHz": 0.675}}}, "ground_state": {"method": "r²SCAN", "program": "dft", "energy_above_hull_meV_per_atom": 8, "magnetic_order": "none"}, "notes_on_the_results": {"notes": ["By Löwdin's projections in the DFT code, Ir's d orbitals hold 8.08 electrons, and dxy + dx²−y² − (dxz + dyz)/2 − dz² is −0.11, with z along the axis of Vzz. These counts move charge from anions to cations, so they compare only between sites with like neighbours, and to about 0.03 electron. A positive imbalance makes Vzz more positive, but uneven p orbitals, which aren't counted, often outweigh it.", "The gradient at Pt is what is left of large parts that cancel.", "The gradient at Ir is less sure than the known error says.", "At Ti, Pt and Al, a coarser mesh of k-points may change the gradient by up to a quarter, or by 0.04 × 10²¹ V/m² where it is small."]}, "run_times": {"this_property": ["r²SCAN single point with electric field gradients (4 atoms, 18,000 k-points): 2.6 min on 4 vCPUs (Intel Xeon).", "r²SCAN single point with electric field gradients on a coarser k-mesh as a check (4 atoms, 6,400 k-points): 20 s on 4 vCPUs (Intel Xeon).", "r²SCAN single point (4 atoms, 3,456 k-points): 22 s on 4 vCPUs (AMD EPYC).", "Together these used 13 vCPU-minutes."]}}